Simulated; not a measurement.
{"formula": "Pr2MoO6", "space_group": "I4_1/acd", "property": "elastic stiffness", "method": {"name": "r²SCAN, from the stresses under strains of about 1% with the atoms relaxed, at 0 K", "program": "our DFT code", "known_error": "In our tests of r²SCAN on semiconductors and insulators without moments, the bulk modulus was typically 6% from the measured one (167 crystals), and the shear modulus 4%, mostly too high (57)."}, "notes": ["The constants are the independent ones, in Voigt's notation, with x along a and y in the plane of a and b.", "The first three moduli are a polycrystal's, as Hill's means of Reuss's and Voigt's bounds, and they give the sound speeds and the Debye temperature. The hydrostatic bulk modulus is a single crystal's, in the limit of zero pressure. The minimum conductivity is Cahill's estimate of what vibrations alone would carry in the same solid fully disordered, at high temperature, and isn't the crystal's.", "An elastically stable crystal can still have unstable vibrations.", "With 4f held in the core, any softening from those electrons' order or their response to a strain is left out. In our tests on 19 such crystals of trivalent lanthanides, eight of them elements, the bulk modulus was typically 4% from the measured one.", "The remaining notes are on the crystal's structure and ground state.", "Pr is calculated as trivalent, with its 4f electrons held in the core, so their moment and levels are left out. Its PAW file is pslibrary's, regenerated with an added f projector that was set by agreement with VASP.", "Pr's filled 4f level can really lie above the anions' bands, and narrow the gap greatly.", "The gap in r²SCAN is usually too narrow, unless a real 4f level lies inside it."], "structure": {"origin_choice": 2, "cell": {"a": 5.75, "c": 31.882}, "sites": [["Pr", "16d", 0, 0.25, 0.0383], ["Mo", "8a", 0, 0.25, 0.375], ["O", "16e", 0.2441, 0, 0.25], ["O", "32g", 0.1674, 0.0799, 0.8394]], "relaxed_in": "r²SCAN", "starting_structure": "a measured one from the Crystallography Open Database"}, "values": {"bulk_modulus_GPa": 110, "shear_modulus_GPa": 50.4, "young_modulus_GPa": 131, "poisson_ratio": 0.3, "elastically_stable": true, "elastic_constants_GPa": {"C11": 179, "C12": 59.6, "C13": 79.0, "C33": 205, "C44": 49.1, "C66": 41.1}, "density_g_per_cm3": 5.97, "hydrostatic_bulk_modulus_GPa": 109, "bulk_modulus_bounds_GPa": [109, 111], "shear_modulus_bounds_GPa": [49.9, 50.8], "universal_anisotropy_index": 0.1, "bulk_over_shear_modulus": 2.19, "young_moduli_along_x_y_z_GPa": [142, 142, 153], "linear_compressibilities_along_x_y_z_per_TPa": [3.47, 3.47, 2.21], "longitudinal_sound_speed_km_per_s": 5.45, "transverse_sound_speed_km_per_s": 2.9, "mean_sound_speed_km_per_s": 3.25, "debye_temperature_K": 395, "minimum_lattice_thermal_conductivity_W_per_m_K": 1.0}, "ground_state": {"method": "r²SCAN", "program": "our DFT code", "energy_above_hull_meV_per_atom": 0, "magnetic_order_without_4f_moments": "none"}, "notes_on_the_results": {"notes": ["The remaining notes are on the crystal's structure and ground state.", "The crystal's relaxation began in space group I-4c2 with 36 atoms in the primitive cell, and ended within 0.03 Å of the higher symmetry of space group I4_1/acd."]}, "run_times": {"this_property": ["Our DFT code, r²SCAN relaxation in a fixed cell for the elastic constants, 5 runs (36 atoms, 49 k-points): from 16 s (1 step) to 51 s (6 steps) on 16 vCPUs (AMD EPYC), summing to 3.0 min."]}}